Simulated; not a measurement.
{"formula": "NaH3Se2O6", "space_group": "P2_1/c", "property": "relaxed structure and ground state", "method": {"name": "PBE0", "program": "dft", "in_general": "The crystal is relaxed with density functional theory in a plane-wave PAW code, using PBE0, a hybrid functional with a quarter of exact exchange, with spin. DFT starts from a learned potential's guess (PET-MAD or PET-OMat) where that lies near the starting structure, and from the starting structure too where the guess goes far. A few collinear magnetic orders are tried wherever a moment survives, and the relaxation keeps the starting symmetry unless such an order lowers it. All this is at 0 K, for perfectly ordered crystals, without zero-point energy, spin–orbit coupling, a Hubbard U or long-range dispersion forces. Here r²SCAN relaxes each crystal first and searches its magnetic orders. PBE0 then relaxes it again on a coarser k-mesh, and its energy is corrected to the usual mesh by the change that r²SCAN shows between the two. In HSE06, where we tested it, that leaves an error of about 2 meV per atom in an insulator, and up to 20 in a metal. Where both functionals give a crystal no moments and a gap of over 0.15 eV, and r²SCAN shows that the coarser mesh displaces its structure, that is corrected in the same way.", "caveats": ["In the real crystal, each H lies in one of two places at random. Here a third of them lie midway between those places, and the rest in one of them."]}, "structure": {"cell": {"a": 5.845, "b": 5.082, "c": 11.582, "beta": 117.72}, "sites": [["Na", "2a", 0, 0, 0], ["H", "2b", 0.5, 0, 0], ["H", "4e", 0.2793, 0.043, 0.6621], ["Se", "4e", 0.332, 0.6365, 0.8322], ["O", "4e", 0.1628, 0.7077, 0.1927], ["O", "4e", 0.3312, 0.6598, 0.448], ["O", "4e", 0.3485, 0.206, 0.6386]], "relaxed_in": "PBE0", "starting_structure": "a calculated one from the Materials Cloud three-dimensional crystals database, as copied in the data set Massive Atomic Diversity", "before_relaxation": {"space_group": "P2_1/c", "cell": {"a": 5.742, "b": 4.739, "c": 11.572, "beta": 118.09}, "sites": [["Na", "2a", 0, 0, 0], ["H", "2b", 0.5, 0, 0], ["H", "4e", 0.2693, 0.029, 0.672], ["Se", "4e", 0.331, 0.6072, 0.8315], ["O", "4e", 0.1386, 0.7033, 0.1956], ["O", "4e", 0.3416, 0.6914, 0.4582], ["O", "4e", 0.3522, 0.2077, 0.6484]]}}, "values": {"volume_Å3_per_atom": 12.69, "density_g_per_cm3": 3.05, "formation_energy_eV_per_atom": -1.032, "band_gap_eV": 6.76, "least_direct_gap_eV": 6.87, "magnetic_order": "none"}, "notes_on_the_results": {"notes": ["Relaxed NaH₃Se₂O₆: space group P2_1/c, 24 atoms in the primitive cell, 12.69 Å³ per atom, 3.05 g/cm³", "Neighbours: Na has 6 O (2 at 2.42, 2 at 2.43 and 2 at 2.47 Å) [NaO₆ octahedron, angles 81 to 99°]. H1 has 2 O at 1.20 Å (180° apart). H2 has 1 O at 1.01 Å, and faces 1 O at 1.56 Å (O–H···O 178°). Se has 3 O (1 at 1.65, 1 at 1.70 and 1 at 1.77 Å) [SeO₃ trigonal pyramid]. O1 has 1 H at 1.56 Å on another atom, 1 Se at 1.65 Å and 1 Na at 2.47 Å. O2 has 1 H at 1.20 Å, 1 Se at 1.70 Å and 1 Na at 2.42 Å. O3 has 1 H at 1.01 Å, 1 Se at 1.77 Å and 1 Na at 2.43 Å.", "Formation energy: −1.032 eV per atom, from bcc Na (space group Im-3m), H₂ molecules, trigonal Se (space group P3_121) and O₂ molecules.", "Magnetism: no moments.", "r²SCAN had relaxed the crystal to 11.96 Å³ per atom.", "Band gap (PBE0): 6.76 eV, indirect, from the zone-boundary point k = (0, 0.5, 0.5) to a point near k = (0.5, 0.25, 0). The least direct gap is 6.87 eV, at a point near k = (0.48, 0.26, 0.02). On this structure r²SCAN's gap is 4.93 eV, and its least direct gap is 5.04 eV. Here k is in the reciprocal axes of the conventional cell."]}, "run_times": {"this_calculation": ["The learned potential PET-MAD, first guess at the structure, which DFT may not use (24 atoms): 14 s on 4 vCPUs (AMD EPYC).", "r²SCAN single point, 2 runs (24 atoms): 5 s (12 k-points) and 12 s (36 k-points, spin-polarised) on 4 vCPUs (AMD EPYC).", "r²SCAN single point, 2 runs (24 atoms, 128 k-points): 6 s each on 16 vCPUs (AMD EPYC).", "r²SCAN relaxation (24 atoms, 36 k-points, 7 steps): 19 s on 16 vCPUs (Intel Xeon).", "PBE0 relaxation (24 atoms, 12 k-points, 10 steps): 89 s on 16 vCPUs (AMD EPYC).", "r²SCAN single point with band energies, 3 runs (24 atoms, 36 k-points): from 5 s (bands at 30 k-points) to 15 s (bands at 39 k-points) on 16 vCPUs, summing to 34 s.", "PBE0 single point with band energies (24 atoms, 18 k-points, bands at 4 k-points): 34 s on 16 vCPUs (Intel Xeon).", "Together these used 52 vCPU-minutes."]}}